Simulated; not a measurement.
{"formula": "MgAg3Sn", "space_group": "Cmcm", "property": "electric field gradients and quadrupole couplings", "method": {"name": "r²SCAN", "program": "dft", "known_error": "In our tests on 74 crystals, 83 quadrupole couplings of various elements lay typically 10% from the measured ones, and within 25% four times in five, though small ones can be far off."}, "notes": ["The gradients are for atoms at rest. Vzz is the tensor's principal value of largest size. A coupling is the size of eQVzz/h, for the isotope's tabulated quadrupole moment Q (Stone, IAEA, INDC(NDS)-0833, 2021). A site's number counts its element's sites in the structure's order.", "Spin–orbit coupling is left out, which can move the gradients at and beside Sn. In our tests it moved some heavy elements' by next to nothing, and Bi's in Bi₂Se₃ by over half.", "The remaining notes are on the crystal's structure and ground state.", "r²SCAN puts grey tin, the reference for Sn, about 0.1 eV per atom too far below white tin, the metal (against the real difference in Mehl et al., arXiv:2010.07168). So a metal's formation energy can be about 0.1 eV too high for each Sn atom, as our fit to measured intermetallics also finds, with a wide scatter. That changes its energy above the hull only where elemental Sn is a competing phase."], "caution": "Some of these results are doubtful; see the notes after them.", "values": {"sites": {"Mg": {"Vzz_1e21_V_per_m2": 0.08, "asymmetry": 0.61, "Vzz_axis": "along c", "isotope": "25Mg", "quadrupole_coupling_size_MHz": 0.373, "highest_NQR_line_MHz": 0.105}, "Ag1": {"Vzz_1e21_V_per_m2": 1.62, "asymmetry": 0.81}, "Ag2": {"Vzz_1e21_V_per_m2": 0.59, "asymmetry": 0.15}, "Ag3": {"Vzz_1e21_V_per_m2": 1.31, "asymmetry": 0.54}, "Sn": {"Vzz_1e21_V_per_m2": 7.15, "asymmetry": 0.04}}}, "structure": {"cell": {"a": 4.283, "b": 20.369, "c": 4.336}, "sites": [["Mg", "4c", 0, 0.1468, 0.25], ["Ag", "4c", 0, 0.5492, 0.25], ["Ag", "4c", 0, 0.7498, 0.25], ["Ag", "4c", 0, 0.9534, 0.25], ["Sn", "4c", 0, 0.3498, 0.25]], "relaxed_in": "r²SCAN", "starting_structure": "a calculated one from the Alexandria database"}, "ground_state": {"method": "r²SCAN", "program": "dft", "energy_above_hull_meV_per_atom": 44, "magnetic_order": "none"}, "notes_on_the_results": {"notes": ["At Mg, a coarser mesh of k-points changes the gradient by 25%.", "At Ag1, Ag2, Ag3 and Sn, a coarser mesh of k-points may change the gradient by up to a quarter, or by 0.04 × 10²¹ V/m² where it is small.", "Where the asymmetry is near 1, Vzz's sign and axis say little."]}, "run_times": {"this_property": ["r²SCAN single point with electric field gradients, 2 runs (10 atoms): 20 s (1,200 k-points) and 28 s (2,160 k-points) on 16 vCPUs (AMD EPYC)."]}}